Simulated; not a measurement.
{"material": "amorphous Si₆₂C₃₈ at 2.430 g/cm³", "nominal_atomic_percent": {"C": 38.0, "Si": 62.0}, "how_its_cells_were_made": "Learned potentials (NEPs) cooled 6 melts of about 100 atoms (starting temperature 3300 to 3500 K) at 7.7 to 120 K/ps, at the stated density. Of several coolings of each, the amorphous one of lowest energy was annealed by the learned potential PET-MAD. The amorphous ones were 6 from the NEP fitted to PBEsol. VASP, in r²SCAN+rVV10 without spin, then relaxed each glass's atoms at 0 K. Springs hindered gas molecules from forming while it was hot. The density is an input. So fast a quench leaves far more dangling bonds than a real film has, and the composition may really crystallise or unmix.", "cell": "Number 6 of 6. One cell's values scatter about the glass's.", "atoms_in_the_cell": {"C": 38, "Si": 62}, "structure": {"method": "A learned potential's quench, last relaxed in r²SCAN+rVV10 by our DFT code.", "cubic_cell_side_angstrom": 11.452, "positions_angstrom": {"C": [[7.24, 8.08, 6.66], [11.05, 0.79, 10.69], [2.08, 2.88, 0.19], [5.49, 9.22, 2.37], [6.75, 4.56, 10.08], [10.96, 4.88, 5.43], [9.35, 2.91, 9.24], [8.18, 6.18, 4.48], [9.85, 10.43, 6.97], [9.77, 9.37, 10.15], [1.05, 7.43, 9.85], [7.3, 7.75, 9.61], [7.95, 9.77, 4.14], [5.03, 3.9, 0.58], [10.63, 6.48, 2.42], [11.42, 4.76, 8.9], [9.05, 2.09, 3.23], [6.12, 0.65, 2.93], [10.7, 11.1, 4.21], [0.83, 9.64, 0.67], [0.57, 1.21, 2.11], [7.67, 2.36, 0.96], [10.17, 8.05, 5.06], [10.57, 3.65, 0.65], [3.0, 5.23, 1.65], [6.37, 3.56, 3.71], [5.67, 6.28, 2.72], [9.36, 11.05, 1.36], [8.09, 4.94, 1.61], [3.33, 10.94, 2.14], [3.46, 2.41, 3.16], [5.08, 6.35, 8.27], [8.1, 8.08, 1.29], [5.24, 7.0, 0.06], [8.56, 5.38, 7.63], [10.19, 7.44, 7.94], [9.73, 6.47, 10.89], [4.65, 10.77, 4.61]], "Si": [[10.64, 10.49, 11.44], [10.26, 0.66, 2.69], [10.24, 4.7, 10.46], [2.55, 1.29, 10.67], [4.81, 1.33, 9.84], [0.45, 0.81, 5.23], [10.78, 9.25, 3.71], [4.5, 6.27, 4.24], [10.65, 8.75, 6.72], [5.03, 3.68, 10.14], [9.15, 6.47, 1.27], [8.2, 8.08, 5.03], [3.87, 9.54, 3.41], [5.98, 9.22, 9.54], [4.33, 0.72, 3.2], [5.77, 6.71, 6.6], [4.71, 5.65, 1.2], [10.07, 6.27, 4.33], [6.77, 9.74, 7.47], [0.3, 2.16, 0.52], [9.07, 3.31, 1.7], [8.27, 7.25, 8.02], [4.18, 8.48, 10.96], [6.13, 11.15, 10.97], [5.09, 10.88, 6.35], [9.31, 1.16, 9.94], [1.76, 11.28, 1.24], [9.13, 11.01, 5.28], [6.32, 10.42, 3.56], [6.23, 7.73, 1.64], [4.65, 10.19, 1.02], [10.72, 7.71, 9.71], [2.35, 6.19, 3.14], [4.52, 3.7, 4.21], [10.48, 5.61, 7.41], [1.59, 5.67, 9.46], [3.87, 4.98, 8.41], [7.13, 2.07, 2.77], [8.06, 0.67, 0.34], [4.47, 3.33, 6.59], [0.9, 4.45, 4.05], [6.82, 3.17, 5.52], [10.67, 2.97, 5.97], [0.06, 4.89, 1.8], [0.32, 10.89, 7.19], [6.91, 3.93, 0.42], [8.96, 10.55, 8.62], [6.05, 6.39, 9.85], [7.53, 5.27, 6.04], [8.11, 4.18, 8.93], [8.86, 9.5, 2.37], [4.65, 1.25, 7.53], [8.53, 8.1, 10.89], [0.71, 0.96, 9.14], [3.45, 3.34, 1.48], [8.78, 1.92, 5.12], [0.61, 7.92, 2.34], [1.82, 4.81, 0.22], [1.57, 2.13, 3.57], [7.11, 5.24, 3.17], [11.04, 2.98, 8.32], [1.83, 8.53, 10.95]]}}, "density": {"method": "It's an input.", "g_per_cm3": 2.43}, "pressure": {"method": "The static pressure at that density, in r²SCAN+rVV10 by our DFT code.", "known_error": "It was within 1.5 GPa of VASP's in 19 films. It depends on the quench, and isn't a prediction of a deposited film's stress.", "gpa": -5.8}, "thermal_conductivity": {"method": "Calculated by the harmonic theory of Allen and Feldman, in r²SCAN+rVV10 without spin, by our plane-wave PAW DFT code. That relaxed the cell's atoms again at its volume, to 0.003 eV/Å, and found its force constants by perturbation theory, at 500 eV and the k-point (¼, ¼, ¼). They were interpolated to 4×4×4 wavevectors. The long-ranged forces of the Born charges are left out in this cell, where the filled and empty levels at that k-point, which may be a defect's, lie within 0.5 eV, and the levels there are smeared by 0.05 eV. A mode's diffusivity sums its couplings to the others by the heat flux, and we gave that sum's delta function a Gaussian's standard deviation of 1.5 meV, which is four spacings of the lower half of the modes. The modes have Bose–Einstein statistics, and the structure is frozen at every temperature. Anharmonicity, the long free paths of sound waves, any electrons' heat and a film's interfaces are left out.", "known_error": "It failed its check, and can read far too low. For 17 films of silicon nitride, silicon and carbon at room temperature, it gave a median 0.7 of the measured value, and 0.4 to 1.0 for eight in ten. It told them apart no better than one constant does. Hydrogenated silicon came out at a third of the measured value, and a bulk diamond-like carbon at under a tenth. Three carbon films read 0.8 to 1.5 at room temperature, and 0.4 to 0.9 at 100 K.", "cautions": ["Some of these results are doubtful; see the notes after them."], "at_300_k_w_per_m_k": 0.892, "along_x_y_and_z_at_300_k_w_per_m_k": [0.782, 1.0, 0.893], "by_temperature_w_per_m_k": {"100 K": 0.409, "150 K": 0.613, "200 K": 0.747, "250 K": 0.834, "300 K": 0.892, "400 K": 0.96, "500 K": 0.996, "600 K": 1.02}, "notes_on_the_results": {"cautions": ["In this cell, halving or doubling the Gaussian changes the value at 100 K by 16%."]}}, "notes_on_the_results": {"remarks": ["The cells that count have small voids, as 2% of their volume lies over 2.5 Å from any atom."]}, "run_times": ["r²SCAN+rVV10 relaxation, perturbation theory and Allen–Feldman sums in our DFT code (100 atoms): 521 s on 16 vCPUs (AMD EPYC)."]}